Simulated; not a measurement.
{"conductor": "Ir (fcc)", "space_group": "Fm-3m (225)", "shape": "a free-standing (100) film", "atoms_in_the_bare_cut's_repeat": "Ir4", "cover_on_the_upper_face": "F", "nominal_thickness_nm_at_r²SCAN's_lattice": 0.77, "series": ["The (100) films of Ir (fcc), with F on the upper face", "Covers on the 0.77 nm (100) film of Ir (fcc)"], "about": "The ballistic conductance counts the channels that are open along the current, with the atoms at rest. It's the most that this perfect periodic structure could pass, with ideal contacts, and isn't a resistivity: a real line conducts far less once it's longer than a mean free path, and roughness can scatter its surface's states most.", "method": "Plane-wave PAW DFT in VASP, in r²SCAN, PBEsol, RPBE and PBEsol+SOC, at 450 eV, with the datasets F and Ir, about 13 Å of vacuum and no dipole correction. The structure is r²SCAN's, and in PBEsol and RPBE it's scaled evenly to that method's own bulk volume, without being relaxed again. PBEsol+SOC adds spin–orbit coupling to PBEsol's converged potential, without further self-consistency. The self-consistent run, which gives the work function, has a Gaussian smearing of 0.06 eV, and k-points that span 60 Å or more. In its fixed potential we took the bands and their slopes at 1404 k-points in r²SCAN, on a mesh that is 3 times as fine near the Fermi level. Our own script then continued each level linearly across its cell of that mesh, found the chemical potential at 300 K, and averaged the number of open channels over the electrons' energies. The bulk's values are calculated likewise, along the same direction. The nominal thickness is that of a layer that holds the conductor's atoms at the bulk's mean volume for an atom. The adsorption energy is over the bare film and half of a molecule of F2, at 0 K and with no zero-point energy, so a negative one binds. 1 fΩ m² is 10⁻¹⁵ Ω m², and one quantum is 77.5 µS.", "structure_found_by": "It's a flat cut through the crystal. It keeps r²SCAN's bulk lattice along its plane, in the shortest repeat. PBEsol relaxed all its atoms, both as cut and from a shaken start with no symmetry. The shaken one ended no lower, to within 4 meV, so r²SCAN then relaxed the other. Longer repeats and other packings weren't searched, so it needn't be the lowest form, and a real film might reconstruct or break up. One F atom in each 2 of those repeats was then set on the upper face at 6 places in turn, and the whole film was shaken and relaxed in PBEsol. Those ended up to 0.16 eV apart, and r²SCAN relaxed the lowest, in any symmetry that it nearly had and that cost it no energy. It did the same for the next that was over 0.02 eV higher, and this is the lower of the two. Other coverages, other orders and starts beneath the face weren't tried. The cover has one atom in every 2 repeats of the bare film, or 6.7 per nm². It's perfectly ordered, so it changes the bands but scatters nothing. Its atoms lie 3.9 Å apart, in rows that are 3.9 Å apart and run at 45° to [011] and 0° to [001]. r²SCAN's relaxation has 0.1 eV of smearing, and k-points that span 40 Å or more. With those it also tried a start with parallel moments and one with mixed signs. No moment of 0.1 μB stayed that lowers the cell by 3 meV, so the final runs start with no spin.", "tests": "Our sums gave free electrons' exact conductance within 1% in one, two and three dimensions, but they can miscount at a node or a small gap, usually upwards, unless the mesh there is very fine. Several metals' bulk conductances are within about 1% of those that a second code, our DFT code, gave by another method, and CoSi's and CuAl2's within 3%. A finer mesh moved most tested bulks' by at most about 1%. In seven films, of Cu, Ru, Mo, NiAl, MoP, CoSi and NbAs, a cutoff of 600 eV, 5 Å more vacuum, denser k-points or a finer mesh for the bands moved r²SCAN's conductance by at most 1.1%, its excess energy by 0.4% and its work function by 0.03 eV (0.7%). ", "lab_check": "The conductance hasn't been checked against measurements. The work functions missed our check, on 24 clean faces of ten elements, in films of 1.5 nm or more, against Derry, Kern and Worth's recommended values (as arXiv:1902.07811 quotes them). On average r²SCAN's were 0.28 eV (5.9%) off, PBEsol's 0.20 eV (4.2%) and RPBE's 0.41 eV (8.7%), mostly too low, where our mark was 5%. Their changes between faces were 38 to 43% off, against a mark of 35%, though about 89% had the right sign.", "results": {"r²SCAN": {"ballistic_conductance_along": {"[011]": {"in_quanta_of_2e2_over_h_per_nm_of_width": 14.3, "per_area_of_the_cross_section_per_fOhm_m2": 1.43, "the_bulk's_per_fOhm_m2": 2.01, "over_the_bulk's": 0.715, "over_the_bare_film's": 0.636, "quanta_with_the_chemical_potential_shifted_by_eV": {"-0.2": 14.5, "-0.1": 14.7, "+0.1": 13.6, "+0.2": 12.2}, "conductivity_over_the_bulk's_if_all_states_had_one_lifetime": 0.41}, "[001]": {"in_quanta_of_2e2_over_h_per_nm_of_width": 15.5, "per_area_of_the_cross_section_per_fOhm_m2": 1.56, "the_bulk's_per_fOhm_m2": 2.02, "over_the_bulk's": 0.77, "over_the_bare_film's": 0.68, "quanta_with_the_chemical_potential_shifted_by_eV": {"-0.2": 15.4, "-0.1": 15.5, "+0.1": 15.1, "+0.2": 13.5}, "conductivity_over_the_bulk's_if_all_states_had_one_lifetime": 0.434}}, "density_of_states_at_the_chemical_potential_per_eV_and_atom_of_the_conductor": 1.29, "the_bulk's_density_of_states": 0.876, "mean_of_the_two_faces'_work_functions_eV": 6.0, "adsorption_energy_eV_per_atom": -2.89}, "PBEsol": {"lengths_scaled_by": 0.9951, "ballistic_conductance_along": {"[011]": {"in_quanta_of_2e2_over_h_per_nm_of_width": 14.7, "per_area_of_the_cross_section_per_fOhm_m2": 1.48, "the_bulk's_per_fOhm_m2": 2.04, "over_the_bulk's": 0.726, "over_the_bare_film's": 0.653, "quanta_with_the_chemical_potential_shifted_by_eV": {"-0.2": 14.6, "-0.1": 14.6, "+0.1": 13.9, "+0.2": 12.4}, "conductivity_over_the_bulk's_if_all_states_had_one_lifetime": 0.404}, "[001]": {"in_quanta_of_2e2_over_h_per_nm_of_width": 15.7, "per_area_of_the_cross_section_per_fOhm_m2": 1.59, "the_bulk's_per_fOhm_m2": 2.06, "over_the_bulk's": 0.77, "over_the_bare_film's": 0.689, "quanta_with_the_chemical_potential_shifted_by_eV": {"-0.2": 15.2, "-0.1": 15.3, "+0.1": 14.9, "+0.2": 13.5}, "conductivity_over_the_bulk's_if_all_states_had_one_lifetime": 0.423}}, "density_of_states_at_the_chemical_potential_per_eV_and_atom_of_the_conductor": 1.35, "the_bulk's_density_of_states": 0.895, "mean_of_the_two_faces'_work_functions_eV": 5.93, "adsorption_energy_eV_per_atom": -2.72}, "RPBE": {"lengths_scaled_by": 1.0091, "ballistic_conductance_along": {"[011]": {"in_quanta_of_2e2_over_h_per_nm_of_width": 14.3, "per_area_of_the_cross_section_per_fOhm_m2": 1.42, "the_bulk's_per_fOhm_m2": 1.99, "over_the_bulk's": 0.713, "over_the_bare_film's": 0.642, "quanta_with_the_chemical_potential_shifted_by_eV": {"-0.2": 14.5, "-0.1": 14.5, "+0.1": 13.3, "+0.2": 12.2}, "conductivity_over_the_bulk's_if_all_states_had_one_lifetime": 0.4}, "[001]": {"in_quanta_of_2e2_over_h_per_nm_of_width": 15.3, "per_area_of_the_cross_section_per_fOhm_m2": 1.53, "the_bulk's_per_fOhm_m2": 2.01, "over_the_bulk's": 0.76, "over_the_bare_film's": 0.679, "quanta_with_the_chemical_potential_shifted_by_eV": {"-0.2": 15.2, "-0.1": 15.2, "+0.1": 14.5, "+0.2": 13.4}, "conductivity_over_the_bulk's_if_all_states_had_one_lifetime": 0.422}}, "density_of_states_at_the_chemical_potential_per_eV_and_atom_of_the_conductor": 1.43, "the_bulk's_density_of_states": 0.967, "mean_of_the_two_faces'_work_functions_eV": 5.74, "adsorption_energy_eV_per_atom": -2.41}, "PBEsol+SOC": {"lengths_scaled_by": 0.9951, "ballistic_conductance_along": {"[011]": {"in_quanta_of_2e2_over_h_per_nm_of_width": 12.8, "per_area_of_the_cross_section_per_fOhm_m2": 1.29, "the_bulk's_per_fOhm_m2": 1.94, "over_the_bulk's": 0.666, "over_the_bare_film's": 0.693, "quanta_with_the_chemical_potential_shifted_by_eV": {"-0.2": 13.0, "-0.1": 12.6, "+0.1": 12.8, "+0.2": 11.8}, "conductivity_over_the_bulk's_if_all_states_had_one_lifetime": 0.352}, "[001]": {"in_quanta_of_2e2_over_h_per_nm_of_width": 13.5, "per_area_of_the_cross_section_per_fOhm_m2": 1.36, "the_bulk's_per_fOhm_m2": 1.95, "over_the_bulk's": 0.699, "over_the_bare_film's": 0.74, "quanta_with_the_chemical_potential_shifted_by_eV": {"-0.2": 13.3, "-0.1": 13.0, "+0.1": 13.1, "+0.2": 11.8}, "conductivity_over_the_bulk's_if_all_states_had_one_lifetime": 0.364}}, "density_of_states_at_the_chemical_potential_per_eV_and_atom_of_the_conductor": 1.27, "the_bulk's_density_of_states": 0.91}}, "agreement_on_the_conductance_per_area": {"[011]": {"range_across_methods_as_percent_of_their_mean": 14, "it_is": "below the bulk's in every method"}, "[001]": {"range_across_methods_as_percent_of_their_mean": 15, "it_is": "below the bulk's in every method"}}, "inside_the_film": {"about": "In r²SCAN. The shares of the conductance along [011] weigh each state by its projections on the atoms' spheres, which favour d orbitals.", "layers": 4, "spacings_of_the_top_layers_in_the_bulk_and_here_A": [[1.926, 1.87], [1.926, 1.955], [1.926, 1.824]], "the_cover": {"atoms_per_nm2": 6.7, "height_over_the_conductor's_highest_atom_A": 1.54, "bonds_within_1.25_times_its_shortest_A": {"Ir": [2.11, 2.11]}, "percent_of_the_conductance": 1.2}, "percent_of_the_conductance_by_layer_from_the_top": [["Ir2", 26.8], ["Ir2", 19.7], ["Ir2", 21.3], ["Ir2", 31.0]]}, "structure_in_r²SCAN": {"repeat_A": [[2.724, 2.724, 0.0], [-2.724, 2.724, 0.0]], "currents'_directions": {"[011]": [1.0, 0.0, 0.0], "[001]": [0.707, 0.707, 0.0]}, "atoms_A": [["Ir", 1.472, 1.369, 7.506], ["Ir", 0.118, 0.002, 9.33], ["Ir", 1.489, 1.369, 11.285], ["Ir", 0.118, -0.063, 13.155], ["Ir", 1.488, 4.093, 7.506], ["Ir", 0.118, 2.736, 9.33], ["Ir", 1.47, 4.093, 11.285], ["Ir", 0.118, 2.801, 13.155], ["F", 0.118, 1.369, 14.699]]}, "run_times": ["r²SCAN relaxation of a bulk crystal, in VASP, 2 runs (1 atoms): 13 to 29 s each on 16 vCPUs (AMD EPYC).", "r²SCAN bands of a bulk crystal, in VASP (1 atoms): 200 s on 16 vCPUs (AMD EPYC).", "PBEsol relaxation of a bulk crystal, in VASP, 2 runs (1 atoms): 6 to 26 s each on 16 vCPUs (AMD EPYC).", "PBEsol bands of a bulk crystal, in VASP (1 atoms): 95 s on 16 vCPUs (AMD EPYC).", "RPBE relaxation of a bulk crystal, in VASP, 2 runs (1 atoms): 7 to 15 s each on 16 vCPUs (AMD EPYC).", "RPBE bands of a bulk crystal, in VASP (1 atoms): 379 s on 16 vCPUs (AMD EPYC).", "PBEsol bands with spin–orbit coupling of a bulk crystal, in VASP (1 atoms): 740 s on 16 vCPUs (AMD EPYC).", "PBEsol relaxation of a film, in VASP, 10 runs (4 to 9 atoms): 21 to 1,347 s each on 16 vCPUs (AMD EPYC, Intel Xeon).", "r²SCAN relaxation of a film, in VASP, 3 runs (4 to 9 atoms): 76 to 769 s each on 16 vCPUs (AMD EPYC, Intel Xeon).", "r²SCAN single point of a film, in VASP, 7 runs (4 to 9 atoms): 80 to 844 s each on 16 vCPUs (AMD EPYC, Intel Xeon).", "r²SCAN bands of a film, in VASP, 2 runs (4 to 9 atoms): 722 to 5,406 s each on 16 vCPUs (AMD EPYC).", "r²SCAN single point of a bulk crystal, in VASP (1 atoms): 42 s on 16 vCPUs (Intel Xeon).", "PBEsol bands of a film, in VASP, 2 runs (4 to 9 atoms): 421 to 1,962 s each on 16 vCPUs (AMD EPYC).", "PBEsol single point of a bulk crystal, in VASP (1 atoms): 30 s on 16 vCPUs (Intel Xeon).", "RPBE bands of a film, in VASP, 2 runs (4 to 9 atoms): 466 to 2,855 s each on 16 vCPUs (AMD EPYC).", "RPBE single point of a bulk crystal, in VASP (1 atoms): 15 s on 16 vCPUs (AMD EPYC).", "PBEsol bands with spin–orbit coupling of a film, in VASP, 2 runs (4 to 9 atoms): 2,646 to 12,389 s each on 16 vCPUs (AMD EPYC, Intel Xeon).", "r²SCAN relaxation of a molecule, in VASP, 2 runs (2 atoms): 22 to 31 s each on 16 vCPUs (AMD EPYC).", "r²SCAN single point of a molecule, in VASP (2 atoms): 42 s on 16 vCPUs (AMD EPYC).", "PBEsol single point of a film, in VASP (4 atoms): 22 s on 16 vCPUs (AMD EPYC).", "PBEsol relaxation of a molecule, in VASP, 2 runs (2 atoms): 6 to 47 s each on 16 vCPUs (AMD EPYC).", "PBEsol single point of a molecule, in VASP (2 atoms): 12 s on 16 vCPUs (AMD EPYC).", "RPBE single point of a film, in VASP (4 atoms): 18 s on 16 vCPUs (AMD EPYC).", "RPBE relaxation of a molecule, in VASP, 2 runs (2 atoms): 8 to 17 s each on 16 vCPUs (AMD EPYC).", "RPBE single point of a molecule, in VASP (2 atoms): 12 s on 16 vCPUs (AMD EPYC)."]}